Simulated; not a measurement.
{"material": "amorphous La₂O₃", "defect": "interstitial Al", "method": "These results are calculated by density functional theory, in the hybrid HSE06 unless a key names another functional. The film is modelled by 6 periodic cells, with no surface, which were chosen from 9 for a low energy and a wide gap. First the learned potential PET-MAD-S 1.6 quenched them from the melt at about 400 K/ps, with springs to keep hot anions from pairing. r²SCAN then aged each by keeping whichever of over 100 local disturbances lowered it, and r²SCAN+rVV10 relaxed it to zero stress. Plain r²SCAN then relaxed its atoms once more. Each site is a random hollow of a cell. The film only relaxes about the defect, and isn't melted or annealed with it, so an impurity that was there during growth may be bonded otherwise. The search can move the defect by a bond or more, and to another place at each charge. Our plane-wave PAW DFT code relaxed each charge at fixed volume and spin, first in r²SCAN (500 eV) from distorted starts and from the neighbouring charges' structures, and then in HSE06 (450 eV) from the best of those, at Γ. Spin–orbit coupling and zero-point motion are left out. Charged cells have Kumagai and Oba's correction, and vertical levels that of Gake et al., both in our own code, with the film's dielectric constants from perturbation theory in r²SCAN, at Γ in one to three of its cells.", "known_error": "In our tests, mostly on vacancies, H and main-group guests in oxides and nitrides, a site's thermodynamic level in HSE06 moved by 0.05 eV in VASP at the same structures (root mean square), by 0.2 in a cell four times as large, and by 0.2 with 60% more starts, which moved a mean of six sites by 0.1. Most hardly moved, and a few by 1 eV or more. Those starts moved HSE06's vertical levels by 0.4 eV, and formation energies in both HSE06 and r²SCAN by 0.2, apart from two sites in Si₃N₄. Where we compared them, HSE06's gaps of such cells lay from about 1.5 eV under measured ones (SiO₂ and AlN) to about 1 over (Nb₂O₅), so whether a level near an edge is in a real film's gap isn't settled.", "check_against_measurements": "In HSE06, eleven vertical levels in amorphous oxides were 0.9 eV from measured absorption, photoemission and detrapping energies (root mean square), which misses our bar of 0.6, though an absorption also has the attraction that these leave out. The error in a change was 1.2 eV, against 2.1 for predicting none. HSE06's thermodynamic levels in two silicate glasses failed against redox potentials in melts: under 80% of pairs were in order, and changes were worse than predicting none. A melt compensates each charge and these cells don't, and the errors follow the defect's charge, by about 1 eV for each unit.", "definitions": "A level is the Fermi level at which two relaxed charges are equal in energy, whatever barrier lies between them. A vertical level keeps the atoms of its first charge, and has no attraction between electron and hole. Each method's edges are its own highest filled and lowest empty levels of the same cell with nothing added. They can be tail states, and they and the film's own traps can lie on the miscoordinated atoms that a fast quench leaves. U is the level at which a charge gains an electron less that at which it loses one. It is given only at sites where every carrier is on or beside the defect, and the spin on the Al changes in both steps with no bond between anions made or broken, so its mean needn't be the difference of the mean levels. A carrier counts as spread if under about half of it lies in a sphere of 15 atoms' volume. So small a cell can't hold a shallow, hydrogen-like state. A state with no unpaired electron is spin-restricted. Each method has its own state of each charge, which is the lowest that it found, except that one with a spread carrier has to be 0.7 eV lower to count, and one with a carrier trapped elsewhere 0.5 eV. Charges that weren't tried can be lower, as the film itself can trap further carriers. A bond is any contact within 0.45 Å of the covalent radii's sum that no third atom bridges at over 80°. Formation energies have the Fermi level at the method's own valence edge, and exchange atoms with fcc Al. They leave out what the glass itself gained, where undoing the defect shows a gain. If the Al held all the change, its formal valence would be the charge. An atom's spin or share is that in its Voronoi cell.", "charges_tried": ["+3", "+2", "+1"], "site": "5 of 6", "place_angstrom": [1.62, 0.5, 3.46], "the_host_cells_atoms_by_number_of_bonds_in_r2scan": {"La": {"5": 8, "6": 17, "7": 15, "8": 2}, "O": {"3": 3, "4": 47, "5": 12, "6": 1}}, "structure_before_relaxing_made_from_the_r2scan_host": {"lattice_angstrom": [[12.421, 0.421, 0.186], [0.425, 12.312, 0.241], [0.185, 0.238, 12.143]], "positions_angstrom": {"La1": [4.16, 7.69, 5.84], "La2": [9.65, 11.9, 9.86], "La3": [10.95, 7.91, 4.19], "La4": [7.41, 8.99, 4.88], "La5": [1.46, 9.87, 4.12], "La6": [0.98, 8.54, 7.6], "La7": [1.62, 6.64, 2.17], "La8": [3.49, 9.17, 10.96], "La9": [10.35, 8.55, 9.67], "La10": [2.48, 11.75, 0.96], "La11": [3.89, 10.97, 7.68], "La12": [0.43, 1.17, 6.45], "La13": [2.88, 1.97, 9.9], "La14": [11.09, 0.85, 3.43], "La15": [5.96, 11.67, 10.76], "La16": [8.38, 11.49, 2.75], "La17": [4.83, 6.02, 12.04], "La18": [8.47, 5.75, 6.68], "La19": [6.52, 2.39, 9.13], "La20": [6.88, 8.6, 8.55], "La21": [10.77, 6.17, 0.32], "La22": [4.8, 8.68, 2.32], "La23": [4.47, 5.54, 8.35], "La24": [11.04, 4.44, 4.1], "La25": [4.81, 12.5, 3.65], "La26": [1.34, 4.95, 6.2], "La27": [11.62, 10.38, 1.04], "La28": [1.58, 5.58, 10.2], "La29": [1.01, 11.6, 9.94], "La30": [7.2, 2.44, 3.92], "La31": [7.65, 8.65, 12.23], "La32": [7.83, 6.08, 2.73], "La33": [10.48, 10.85, 6.29], "La34": [9.29, 2.31, 6.63], "La35": [1.57, 3.12, 1.08], "La36": [8.09, 5.39, 10.48], "La37": [11.13, 4.41, 8.86], "La38": [4.08, 2.4, 6.28], "La39": [5.24, 2.47, 0.69], "La40": [7.07, 12.0, 6.69], "La41": [11.02, 2.14, 12.18], "La42": [4.62, 4.96, 3.65], "O43": [3.0, 7.71, 3.79], "O44": [6.21, 4.19, 10.94], "O45": [0.93, 1.55, 11.61], "O46": [8.65, 6.51, 12.48], "O47": [6.22, 6.57, 7.38], "O48": [10.91, 5.13, 6.61], "O49": [0.17, 11.58, 5.33], "O50": [8.94, 6.93, 8.77], "O51": [10.26, 6.12, 2.58], "O52": [5.58, 9.43, 6.55], "O53": [8.47, 3.92, 8.38], "O54": [4.4, 3.28, 8.46], "O55": [2.92, 3.92, 11.28], "O56": [3.86, 4.99, 5.91], "O57": [12.84, 6.0, 4.26], "O58": [6.54, 7.21, 10.6], "O59": [2.16, 9.82, 9.03], "O60": [6.74, 2.1, 6.32], "O61": [6.37, 0.97, 2.03], "O62": [1.81, 2.81, 5.64], "O63": [5.86, 7.16, 4.21], "O64": [1.36, 10.24, 11.85], "O65": [5.23, 9.75, 0.22], "O66": [5.13, 9.86, 9.39], "O67": [8.86, 0.67, 4.42], "O68": [4.46, 12.48, 5.9], "O69": [12.52, 8.84, 2.68], "O70": [11.47, 10.37, 8.65], "O71": [3.43, 11.86, 10.85], "O72": [0.65, 5.27, 0.39], "O73": [5.96, 6.87, 1.39], "O74": [3.56, 6.82, 10.21], "O75": [2.58, 9.47, 6.21], "O76": [9.76, 10.01, 4.17], "O77": [1.96, 0.55, 8.1], "O78": [4.83, 2.62, 4.08], "O79": [1.05, 4.01, 8.54], "O80": [11.15, 2.11, 8.19], "O81": [6.52, 4.14, 2.39], "O82": [6.75, 11.35, 4.43], "O83": [8.04, 13.15, 10.68], "O84": [10.39, 4.28, 11.19], "O85": [0.61, 11.32, 2.32], "O86": [4.95, 1.61, 10.93], "O87": [12.11, 9.07, 5.85], "O88": [11.63, 2.87, 2.13], "O89": [8.2, 9.97, 10.22], "O90": [8.64, 4.17, 4.69], "O91": [7.45, 9.22, 2.36], "O92": [10.29, 12.47, 1.75], "O93": [10.29, 8.6, -0.15], "O94": [3.28, 4.7, 1.86], "O95": [2.38, 6.64, 7.57], "O96": [11.16, 2.42, 5.19], "O97": [3.21, 1.4, 1.52], "O98": [11.44, 12.35, 11.29], "O99": [5.79, 12.6, 8.54], "O100": [9.22, 12.53, 7.67], "O101": [3.27, 7.61, 0.82], "O102": [3.46, 10.71, 2.91], "O103": [8.82, 7.14, 4.86], "O104": [11.84, 6.82, 9.96], "O105": [8.43, 9.8, 6.94], "Al106": [1.62, 0.5, 3.46]}}, "gap_in_hse06_ev": 4.7, "gap_in_r2scan_ev": 3.69, "levels": [{"charges": "+3/+2", "above_valence_edge_in_hse06_ev": 3.7, "below_conduction_edge_in_hse06_ev": 0.99, "above_valence_edge_in_r2scan_ev": 2.96, "notes_on_hse06": ["Here a carrier lies mainly on the film's atoms beyond the defect's first neighbours at charge +2, in a trap that the film has anyway or that the defect made."]}, {"charges": "+2/+1", "above_valence_edge_in_hse06_ev": 4.31, "below_conduction_edge_in_hse06_ev": 0.39, "above_valence_edge_in_r2scan_ev": 3.61, "notes_on_hse06": ["Here a carrier lies mainly on the film's atoms beyond the defect's first neighbours at charge +2, in a trap that the film has anyway or that the defect made."]}], "vertical_levels": [{"from_charge": "+1", "to_charge": "+2", "above_valence_edge_in_hse06_ev": 2.53, "below_conduction_edge_in_hse06_ev": 2.17}], "states_in_hse06": [{"charge": "+3", "unpaired_electrons": 0, "lowest_of_the_charges_tried_at_fermi_levels": "below 3.70 eV", "formation_energy_in_r2scan_ev": -8.31, "correction_included_in_hse06_ev": 0.54, "bonds_of_the_added_Al": "O at 1.76, O at 1.81, O at 1.81, O at 1.82 Å", "unpaired_electrons_tried_in_either_method": [0], "starts": {"HSE06": 1, "r²SCAN": 11}, "largest_force_ev_per_angstrom": 0.023, "relaxed_positions_of_atoms_that_moved_over_0.15_angstrom": {"La1": [4.17, 7.52, 5.9], "La2": [9.42, 12.02, 10.22], "La3": [11.06, 8.16, 4.2], "La4": [7.25, 8.9, 4.93], "La5": [1.75, 9.92, 4.15], "La10": [2.43, 11.92, 0.87], "La12": [0.46, 1.45, 6.54], "La14": [10.86, 0.46, 3.65], "La15": [5.72, 11.68, 10.83], "La16": [8.27, 11.32, 2.65], "La19": [6.62, 2.34, 8.83], "La23": [4.75, 5.49, 8.77], "La26": [1.52, 4.96, 6.09], "La27": [11.7, 10.23, 1.09], "La28": [1.53, 5.62, 9.98], "La29": [0.85, 11.57, 9.93], "La30": [7.51, 2.39, 3.64], "La31": [7.51, 8.56, 12.21], "La33": [10.27, 10.95, 6.77], "La35": [1.87, 3.22, 0.8], "La37": [11.13, 4.23, 8.83], "La38": [4.29, 2.52, 6.08], "La39": [6.0, 2.23, 0.29], "La41": [11.25, 2.02, 12.61], "La42": [4.88, 4.88, 3.43], "O44": [6.21, 4.12, 10.58], "O45": [1.06, 1.66, 11.5], "O48": [10.72, 4.85, 6.6], "O49": [1.19, 12.44, 4.61], "O54": [4.49, 3.27, 8.3], "O55": [3.0, 4.05, 10.88], "O56": [3.79, 4.91, 5.5], "O57": [12.69, 6.33, 4.51], "O58": [6.42, 7.09, 10.53], "O59": [2.01, 9.82, 8.99], "O61": [6.36, 0.78, 2.03], "O62": [1.56, 2.78, 4.92], "O67": [8.83, 0.32, 5.09], "O68": [4.65, 12.53, 5.88], "O69": [12.8, 8.95, 2.76], "O70": [11.25, 10.61, 8.9], "O71": [3.34, 11.8, 10.73], "O72": [0.75, 5.3, 0.26], "O73": [5.91, 6.73, 1.46], "O76": [10.36, 10.47, 3.27], "O77": [1.81, 0.46, 8.09], "O78": [5.13, 2.6, 3.96], "O79": [1.02, 3.73, 8.11], "O81": [6.8, 3.99, 2.13], "O82": [6.8, 11.19, 4.35], "O83": [7.64, 13.36, 11.06], "O84": [10.53, 4.52, 11.12], "O85": [0.15, 11.9, 1.74], "O86": [4.3, 1.43, 11.79], "O87": [12.02, 9.58, 5.88], "O88": [12.36, 2.89, 2.66], "O89": [8.22, 9.98, 10.37], "O90": [8.62, 4.28, 4.56], "O92": [9.82, 13.69, 2.39], "O93": [10.59, 8.45, -0.15], "O95": [2.5, 6.58, 7.49], "O96": [11.0, 2.22, 5.22], "O97": [2.49, 1.41, 2.37], "O98": [11.24, 12.41, 11.6], "O99": [5.66, 12.7, 8.68], "O100": [8.85, 12.71, 8.16], "O102": [3.48, 10.73, 2.76], "O103": [8.98, 7.34, 4.94], "O104": [12.2, 7.27, 9.25], "Al106": [1.19, 1.68, 3.52]}}, {"charge": "+2", "unpaired_electrons": 1, "carriers": "some trapped elsewhere in the film", "lowest_of_the_charges_tried_at_fermi_levels": "above 3.70 eV and below 4.31 eV", "formation_energy_in_r2scan_ev": -5.35, "correction_included_in_hse06_ev": 0.38, "bonds_of_the_added_Al": "O at 1.76, O at 1.81, O at 1.81, O at 1.81 Å", "shortest_new_or_shortened_unbridged_contacts_between_the_films_cations": ["La2–La16 at 4.42 Å"], "atoms_with_most_spin": [{"atom": "La16", "spin": 0.28, "from_the_added_atom_angstrom": 6.7, "bonds": "O at 2.32, O at 2.34, O at 2.37, O at 2.43, O at 2.85, La at 4.42 Å"}, {"atom": "La2", "spin": 0.17, "from_the_added_atom_angstrom": 8.0, "bonds": "O at 2.30, O at 2.31, O at 2.38, O at 2.38, O at 2.86, La at 4.42 Å"}, {"atom": "La31", "spin": 0.13, "from_the_added_atom_angstrom": 8.8, "bonds": "O at 2.36, O at 2.44, O at 2.44, O at 2.45, O at 2.54, O at 2.62 Å"}], "other_minima": [{"uncorrected_energy_over_this_in_hse06_ev": 0.79, "unpaired_electrons": 1, "carriers": "on or beside the defect"}], "unpaired_electrons_tried_in_either_method": [1], "starts": {"HSE06": 3, "r²SCAN": 32}, "largest_force_ev_per_angstrom": 0.011, "relaxed_positions_of_atoms_that_moved_over_0.15_angstrom": {"La1": [4.19, 7.52, 5.9], "La2": [9.35, 11.94, 10.38], "La3": [11.05, 8.18, 4.22], "La4": [7.26, 8.92, 4.93], "La5": [1.75, 9.93, 4.16], "La10": [2.41, 11.91, 0.88], "La12": [0.47, 1.49, 6.56], "La13": [2.91, 1.92, 9.75], "La14": [10.84, 0.41, 3.7], "La15": [5.69, 11.73, 10.87], "La16": [8.27, 11.29, 2.55], "La19": [6.63, 2.35, 8.84], "La21": [10.84, 6.09, 0.46], "La23": [4.7, 5.48, 8.76], "La26": [1.53, 4.96, 6.08], "La27": [11.66, 10.2, 1.07], "La28": [1.51, 5.65, 10.04], "La29": [0.83, 11.53, 9.92], "La30": [7.52, 2.39, 3.64], "La33": [10.27, 10.94, 6.88], "La35": [1.9, 3.19, 0.79], "La38": [4.3, 2.51, 6.08], "La39": [5.99, 2.26, 0.31], "La41": [11.26, 1.98, 12.63], "La42": [4.89, 4.88, 3.43], "O44": [6.19, 4.15, 10.6], "O45": [1.06, 1.65, 11.52], "O48": [10.68, 4.86, 6.57], "O49": [1.17, 12.44, 4.59], "O54": [4.48, 3.26, 8.3], "O55": [2.95, 4.05, 10.83], "O56": [3.8, 4.89, 5.49], "O57": [12.69, 6.34, 4.51], "O58": [6.41, 7.11, 10.53], "O61": [6.37, 0.81, 2.04], "O62": [1.55, 2.8, 4.9], "O67": [8.87, 0.29, 5.2], "O68": [4.66, 12.53, 5.89], "O69": [12.8, 8.95, 2.77], "O70": [11.36, 10.52, 8.93], "O72": [0.77, 5.27, 0.28], "O73": [5.9, 6.73, 1.47], "O74": [3.4, 6.87, 10.25], "O76": [10.33, 10.44, 3.26], "O77": [1.8, 0.43, 8.09], "O78": [5.14, 2.6, 3.97], "O79": [1.02, 3.66, 8.02], "O81": [6.8, 3.99, 2.11], "O82": [6.8, 11.2, 4.35], "O83": [7.61, 13.43, 11.06], "O84": [10.5, 4.58, 11.07], "O85": [0.13, 11.89, 1.74], "O86": [4.26, 1.48, 11.81], "O87": [12.02, 9.61, 5.89], "O88": [12.37, 2.91, 2.63], "O89": [8.34, 9.79, 10.21], "O90": [8.59, 4.3, 4.54], "O91": [7.45, 9.01, 2.44], "O92": [9.82, 13.68, 2.43], "O93": [10.86, 8.32, -0.23], "O95": [2.56, 6.57, 7.49], "O96": [10.99, 2.23, 5.21], "O97": [2.49, 1.4, 2.38], "O98": [11.28, 12.43, 11.55], "O99": [5.63, 12.71, 8.71], "O100": [8.85, 12.68, 8.26], "O103": [8.97, 7.35, 4.95], "O104": [12.19, 7.11, 9.07], "Al106": [1.17, 1.68, 3.52]}}, {"charge": "+1", "unpaired_electrons": 0, "carriers": "on or beside the defect", "lowest_of_the_charges_tried_at_fermi_levels": "above 4.31 eV", "formation_energy_in_r2scan_ev": -1.74, "correction_included_in_hse06_ev": 0.08, "bonds_of_the_added_Al": "O at 1.80, O at 1.86, O at 1.87, La at 3.24 Å", "other_minima": [{"uncorrected_energy_over_this_in_hse06_ev": -0.38, "unpaired_electrons": 0, "carriers": "some trapped elsewhere in the film"}], "unpaired_electrons_tried_in_either_method": [0, 2], "starts": {"HSE06": 2, "r²SCAN": 44}, "largest_force_ev_per_angstrom": 0.019, "relaxed_positions_of_atoms_that_moved_over_0.15_angstrom": {"La1": [4.02, 7.48, 5.9], "La2": [9.45, 12.01, 10.18], "La3": [11.0, 8.07, 4.2], "La4": [7.16, 8.81, 5.0], "La5": [1.71, 10.02, 4.15], "La8": [3.33, 9.22, 10.95], "La10": [2.37, 11.98, 0.86], "La12": [0.45, 0.96, 6.27], "La13": [2.94, 1.98, 9.77], "La14": [10.9, 0.43, 3.63], "La15": [5.75, 11.68, 10.84], "La16": [8.26, 11.31, 2.81], "La18": [8.69, 5.77, 6.73], "La19": [6.66, 2.29, 8.79], "La23": [4.94, 5.44, 8.87], "La24": [11.15, 4.37, 4.18], "La27": [11.67, 10.25, 1.09], "La28": [1.62, 5.71, 9.91], "La29": [0.84, 11.65, 9.9], "La30": [7.49, 2.38, 3.67], "La32": [7.97, 6.03, 2.73], "La33": [10.36, 10.87, 6.72], "La35": [1.84, 3.33, 0.75], "La36": [8.25, 5.36, 10.46], "La37": [11.25, 3.95, 8.86], "La38": [4.21, 2.51, 6.11], "La39": [6.05, 2.22, 0.28], "La41": [11.19, 2.09, 12.6], "La42": [4.82, 4.87, 3.48], "O43": [3.02, 7.91, 3.79], "O44": [6.31, 4.09, 10.53], "O45": [1.06, 1.71, 11.45], "O47": [6.33, 6.48, 7.46], "O48": [10.95, 4.82, 6.66], "O49": [-0.01, 11.25, 5.66], "O52": [5.45, 9.23, 6.63], "O53": [8.62, 3.86, 8.36], "O54": [4.53, 3.25, 8.31], "O55": [3.12, 4.15, 10.92], "O56": [3.69, 4.9, 5.52], "O57": [12.71, 6.26, 4.42], "O58": [6.51, 7.04, 10.54], "O59": [2.01, 9.91, 8.99], "O61": [6.34, 0.77, 2.06], "O62": [1.53, 2.71, 4.94], "O65": [5.32, 9.64, 0.18], "O67": [8.69, 0.31, 4.95], "O69": [12.78, 9.0, 2.8], "O70": [11.24, 10.64, 8.94], "O72": [0.76, 5.43, 0.27], "O76": [10.36, 10.43, 3.35], "O78": [5.1, 2.6, 4.02], "O79": [1.09, 3.91, 8.39], "O80": [11.17, 1.8, 8.12], "O81": [6.77, 4.01, 2.18], "O82": [6.65, 11.09, 4.37], "O83": [7.69, 13.36, 11.05], "O84": [10.58, 4.4, 11.16], "O85": [0.11, 11.91, 1.69], "O86": [4.4, 1.46, 11.67], "O87": [11.47, 8.87, 6.28], "O88": [12.41, 3.0, 2.54], "O91": [7.52, 9.09, 2.41], "O92": [9.78, 13.75, 2.35], "O94": [3.31, 4.86, 1.81], "O95": [2.26, 6.61, 7.45], "O96": [11.01, 2.21, 5.13], "O97": [2.59, 1.59, 2.22], "O98": [11.24, 12.49, 11.56], "O99": [5.7, 12.66, 8.66], "O100": [8.84, 12.73, 8.13], "O102": [3.45, 10.77, 2.71], "O104": [12.29, 7.52, 9.58], "O105": [8.24, 9.84, 6.92], "Al106": [1.25, 1.69, 3.41]}}]}